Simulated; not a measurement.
{"formula": "SrMg3Zn", "space_group": "P2_1/m", "property": "Bader charges", "method": {"name": "r²SCAN, with Bader's analysis of the density", "program": "our DFT code", "known_error": "In our tests on over 100 crystals, our DFT code's and VASP's mean charges of an element differed by 0.01 e in the median, and by about 0.3 e at most, in perchlorates, where our DFT code's match a calculation with all the electrons."}, "notes": ["Sites are numbered by element in the order of the structure's list, and are given only where an element's atoms differ by 0.05 e or more.", "A Bader charge is not an oxidation state: in a salt it's usually smaller, and in an alloy it also counts how the atoms share the space.", "Our own script averages the atoms' charges, and gives any maximum of the density on a bond between two like atoms of a non-metal or metalloid to those atoms.", "Electrons between the atoms, as in an electride, count as an atom's unless the density has a maximum there."], "values": {"mean_charges_e": {"Sr": 1.24, "Mg": 0.43, "Zn": -2.53}, "charges_of_unlike_sites_e": {"Mg1": 0.02, "Mg2": 0.63}, "mean_basin_volumes_Å3": {"Sr": 22.2, "Mg": 20.9, "Zn": 44.2}}, "structure": {"cell": {"a": 6.059, "b": 6.112, "c": 7.583, "beta": 113.09}, "sites": [["Sr", "2e", 0.2033, 0.25, 0.1348], ["Mg", "2e", 0.6626, 0.25, 0.6137], ["Mg", "4f", 0.2217, 0.0061, 0.6925], ["Zn", "2e", 0.616, 0.25, 0.9636]], "relaxed_in": "r²SCAN", "starting_structure": "a calculated one from the Alexandria database"}, "ground_state": {"method": "r²SCAN", "program": "our DFT code", "energy_above_hull_meV_per_atom": 44, "magnetic_order": "none"}, "run_times": {"this_property": ["Our DFT code, r²SCAN single point with Bader charges (10 atoms, 336 k-points): 17 s on 16 vCPUs (AMD EPYC)."]}}